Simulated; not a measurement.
{"formula": "TaFeP", "space_group": "Pnma", "property": "surface energy and work function", "of": {"face": "(2 1 0)", "termination": "P, with Ta at 0.23 Å beneath it as cut"}, "method": {"name": "r²SCAN on a slab", "program": "dft", "known_error": "In our r²SCAN tests, work functions were 0.2 eV too low on average and up to 0.7 (37 faces of 16 crystals), and five elements' mean surface energies within 21% of measurement; compounds' are untested."}, "notes": ["The slab has no spin, so any moment that Fe would take up at the face is left out.", "The surface stress is rough: in our test on one face of a metal, it went from 0.8 to 1.9 N/m with the mesh and the thickness.", "The cut breaks 18.6 Ta–Fe (2.71 to 2.84 Å), 12.4 Fe–P (2.23 to 2.24 Å), 12.4 Ta–P (2.58 Å), 9.3 Ta–Ta (3.03 to 3.20 Å) and 3.1 Fe–Fe (2.62 Å) bonds per nm², for the two new faces together.", "The slab is bare and stoichiometric. A learned potential (PET-OMat) chose its cut and starting positions, from which r²SCAN relaxed it. A reconstruction may have been missed, and no other thickness was tried.", "The values leave out spin–orbit coupling."], "values": {"surface_energy_J_per_m2": 2.41, "work_function_eV": 4.37, "tensile_surface_stress_averaged_over_directions_N_per_m": 3.2, "outer_atoms_move_out_from_slab_middle_A": {"P": 0.02}}, "structure": {"cell": {"a": 6.08, "b": 3.568, "c": 6.877}, "sites": [["Ta", "4c", 0.0206, 0.25, 0.1769], ["Fe", "4c", 0.141, 0.25, 0.5636], ["P", "4c", 0.278, 0.25, 0.8817]], "relaxed_in": "r²SCAN", "starting_structure": "a calculated one from the Materials Project", "slab": {"atoms": 60, "thickness_A": 11.6, "surface_cell": {"a": 6.88, "b": 9.38, "gamma": 90.0}}}, "ground_state": {"method": "r²SCAN", "program": "dft", "energy_above_hull_meV_per_atom": 0, "magnetic_order": "none"}, "run_times": {"this_property": ["The learned potential PET-OMat, first guess at the structure, which DFT may not use (12 atoms): 10 s on 4 vCPUs (AMD EPYC).", "The learned potential PET-OMat, screening and relaxations of candidate slabs, 3 runs (at most 112 atoms): from 38 s (1 face) to 2.2 min (13 faces) on 16 vCPUs, summing to 3.5 min.", "r²SCAN relaxation in a fixed cell, 3 runs (cell with vacuum): from 21 s (24 atoms, 66 k-points, 5 steps) to 1.7 min (60 atoms, 24 k-points, 6 steps) on 16 vCPUs (AMD EPYC), summing to 3.1 min.", "r²SCAN single point, 6 runs: from 19 s (12 atoms, 1,440 k-points) to 68 s (60 atoms, 48 k-points, cell with vacuum) on 16 vCPUs (AMD EPYC), summing to 3.6 min.", "Together these used 2.8 vCPU-hours.", "These runs were for 3 cuts of its faces together."]}}